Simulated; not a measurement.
{"formula": "InTeS", "space_group": "P2_1/c", "property": "band gap", "method": {"name": "HSE06, without phonons or spin–orbit coupling, but for the values that name the coupling", "program": "dft"}, "notes": ["HSE06's band edges were sought on its k-mesh, at points where the ground state's bands lie at or near their edges, and where its own levels pointed to a narrower gap. So a place that symmetry doesn't fix is usually taken from those bands, and is only rough.", "The change that spin–orbit coupling makes to the gap is from HSE06 made self-consistent with it.", "Coordinates of k are in the reciprocal axes of the conventional cell."], "values": {"band_gap_eV": 0.49, "gap_type": "indirect", "valence_top_at": "zone-boundary point k = (0.5, 0.5, −0.5)", "conduction_bottom_at": "near k = (0.07, 0, −0.01)", "least_direct_gap_eV": 1.04, "least_direct_gap_at": "near k = (0.01, 0.17, 0)", "band_gap_with_spin_orbit_eV": 0.48, "least_direct_gap_with_spin_orbit_eV": 1.03}, "structure": {"cell": {"a": 7.084, "b": 5.665, "c": 8.256, "beta": 90.53}, "sites": [["In", "4e", 0.1486, 0.1935, 0.3741], ["Te", "4e", 0.4785, 0.684, 0.6165], ["S", "4e", 0.0533, 0.7498, 0.8772]], "relaxed_in": "r²SCAN+rVV10", "starting_structure": "a calculated one from the Alexandria database"}, "ground_state": {"method": "r²SCAN+rVV10", "program": "dft", "energy_above_hull_meV_per_atom": 58, "band_gap_eV": 0.11, "band_gap_with_spin_orbit_eV": 0.12, "magnetic_order": "none"}, "notes_on_the_results": {"on_the_method": {"known_error": "In our tests on 27 semiconductors to which it gave under 1 eV, HSE06 missed the measured gap by 0.2 eV on average."}}, "run_times": {"this_property": ["HSE06 single point with band energies, 2 runs (12 atoms, bands at 4 k-points): 17 s (12 k-points) and 29 s (54 k-points) on 16 vCPUs (AMD EPYC).", "HSE06+SOC single point with band energies (12 atoms, 12 k-points, bands at 4 k-points): 1.9 min on 16 vCPUs (AMD EPYC).", "Together these used 42 vCPU-minutes."]}}